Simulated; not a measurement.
{"formula": "HoB2", "space_group": "P6/mmm", "property": "relaxed structure and ground state", "method": {"name": "r²SCAN0", "program": "our DFT code", "in_general": "The crystal is relaxed with density functional theory in our DFT code, a plane-wave PAW code, using r²SCAN0, a hybrid of r²SCAN with a quarter of exact exchange, with spin. DFT starts from a learned potential's guess (PET-MAD or PET-OMat) where that lies near the starting structure, and from the starting structure too where the guess goes far. A few collinear magnetic orders are tried wherever a moment survives, and the relaxation keeps the starting symmetry unless such an order lowers it. All this is at 0 K, for perfectly ordered crystals, without zero-point energy, spin–orbit coupling, a Hubbard U or long-range dispersion forces. Here r²SCAN relaxes each crystal first and searches its magnetic orders. r²SCAN0 then relaxes it again on a coarser k-mesh, and its energy is corrected to the usual mesh by the change that r²SCAN shows between the two. In HSE06, where we tested it, that leaves an error of about 2 meV per atom in an insulator, and up to 20 in a metal. Where both functionals give a crystal no moments and a gap of over 0.15 eV, and r²SCAN shows that the coarser mesh displaces its structure, that is corrected in the same way.", "caveats": ["Holding 4f in the core can leave false steps in formation energy against La and Lu, which keep it in the valence. We haven't measured them in r²SCAN0. A frozen 4f shell overstates the lanthanides' contraction. In our r²SCAN tests against measured cells, insulators' volumes were typically 2% too large with Pr or Nd and 1 to 2% too small with Dy to Tm, against 0.5% too large with Y, La or Lu.", "Our PAW files hold the 4f electrons of Ho in the core, as those of a trivalent ion, so its 4f moments and levels are left out unless a method treats that shell by name."]}, "notes": ["Ho is calculated as trivalent, with its 4f electrons held in the core, so their moment and levels are left out. Its PAW file is pslibrary's, regenerated by Quantum ESPRESSO 7.5's atomic code with an added f projector that was set by agreement with VASP.", "Holding 4f in the core can leave false steps in formation energy against La and Lu, which keep it in the valence. We haven't measured them in r²SCAN0. A frozen 4f shell overstates the lanthanides' contraction. In our r²SCAN tests against measured cells, insulators' volumes were typically 2% too large with Pr or Nd and 1 to 2% too small with Dy to Tm, against 0.5% too large with Y, La or Lu.", "r²SCAN0 began from r²SCAN's result, and ran on a coarser k-mesh. Its energy is corrected to the usual mesh by the change that r²SCAN shows between the two, which in a metal leaves it uncertain by 5 to 20 meV per atom."], "values": {"volume_Å3_per_atom": 11.79, "density_g_per_cm3": 8.76, "formation_energy_eV_per_atom": -0.678, "band_gap_eV": 0.0, "magnetic_order_without_4f_moments": "none"}, "structure": {"cell": {"a": 3.273, "c": 3.814}, "sites": [["Ho", "1a", 0, 0, 0], ["B", "2d", "1/3", "2/3", 0.5]], "relaxed_in": "r²SCAN0", "starting_structure": "a measured one from the Crystallography Open Database", "before_relaxation": {"space_group": "P6/mmm", "cell": {"a": 3.281, "c": 3.813}, "sites": [["Ho", "1a", 0, 0, 0], ["B", "2d", "1/3", "2/3", 0.5]]}}, "measured": ["Measured at an unlisted temperature: a = 3.281 Å and c = 3.813 Å (Institute of Physics, Conference Series 37, 255, 1978; COD 1510717). The relaxed volume is 0.5% smaller."], "notes_on_the_results": {"notes": ["Relaxed HoB₂: space group P6/mmm, 3 atoms in the primitive cell, 11.79 Å³ per atom, 8.76 g/cm³", "Neighbours: Ho has 12 B at 2.68 Å and 6 Ho at 3.27 Å. B has 3 B at 1.89 Å and 6 Ho at 2.68 Å.", "Formation energy: −0.678 eV per atom, from hcp Ho (space group P6_3/mmc, with weak ferromagnetic 5d moments in r²SCAN0) and α-rhombohedral B (space group R-3m).", "Magnetism: no moments. Ho's 4f moment is left out, since its 4f electrons are held in the core. No lower state with moments came from a search in r²SCAN.", "r²SCAN had relaxed the crystal to 11.88 Å³ per atom.", "Band gap (r²SCAN0): none, so it is a metal."]}, "run_times": {"this_calculation": ["Our DFT code, r²SCAN single point, 6 runs (3 atoms): from 3 s (294 k-points, spin-polarised) to 4 s (6,800 k-points) on 4 vCPUs (AMD EPYC), summing to 19 s.", "Our DFT code, r²SCAN relaxation, 2 runs (3 atoms): 4 s (1,440 k-points, 6 steps) and 9 s (6,800 k-points, 7 steps) on 4 vCPUs (AMD EPYC).", "Our DFT code, r²SCAN0 relaxation (3 atoms, 800 k-points, 5 steps): 3.6 min on 16 vCPUs (Intel Xeon).", "Together these used 59 vCPU-minutes."]}}